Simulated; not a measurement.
{"fragment": "B2", "formula": "B2", "face": "NiSi(111)", "about": "Part of a survey of atoms and small clusters of C, B, Si and P, some with N or O, which a precursor or co-reactant might leave in the thermal atomic layer deposition of NiSi on itself. The slab was cut from the crystal at rev-vdW-DF2's lattice (a = 5.156, b = 3.364, c = 5.600 Å), and is 8.2 Å thick, with its lowest 57% of atoms held and Ni and Si outermost. In rev-vdW-DF2 it had the lowest surface energy, by only 1 to 3%, of 39 endings of 9 low-index faces that aren't polar, each in its smallest cell, at chemical potentials midway between those of the film's equilibria with its two neighbouring solids. In rev-vdW-DF2's tests of this slab with Cl, CO and an adatom, a finer k-mesh than the energies' moved an energy of adsorption by up to 0.01 eV (0.8%), a wider cell (where the site was the same) by 0.009 eV (0.7%), and more held layers by 0.03 eV (2.3%), where the percentages are of those energies' mean size.", "method": "Plane-wave PAW DFT. rev-vdW-DF2 made the structures and vibrations, from starts that learned potentials proposed, and r²SCAN+rVV10, optB88-vdW and RPBE are single points on those structures. optB88-vdW is close kin to rev-vdW-DF2, so their agreement shows little, and RPBE has no dispersion, so it binds large fragments too weakly. A star marks what is adsorbed. Each fragment is alone in its cell on a clean face, where a film that grows is crowded and rough. Energies are electronic, with no zero-point energy unless they say so. The slab is Ni42Si48, with its lowest 51 atoms held, in a cell of 1.16 nm² by 22.5 Å, with a dipole correction. Its k-mesh is 2×2 shifted for structures and 3×3 shifted for energies, which are extrapolated from a Gaussian smearing of 0.2 eV. Each energy had a search for lower electronic states. rev-vdW-DF2's also tested for a magnet, and the other methods have spin only where it found one. Free molecules and solids were relaxed in rev-vdW-DF2 too, in cells and meshes of their own, and each method has one cutoff for them and the slab. Atoms count as bonded within 1.22 times the sum of their covalent radii plus 0.1 Å, and hollows of different stacking aren't told apart. Wavenumbers are with the slab held still, so by the reduced mass the stretch of a bond to one of its atoms is too low, by up to about half where that atom is much the lighter.", "search": "The learned potential PET-MAD relaxed 40 starts, which were made by docking it at random sites. It then tried 16 changes to the lowest. Another learned potential relaxed 48 more starts. DFT relaxed 4 of the proposed structures.", "known_errors": ["Against 9 binding energies of H, O and small molecules on Ru, Rh and Ir, derived from measurements, the mean absolute error was 0.33 eV (29% of the mean size) in rev-vdW-DF2, 0.49 (43%) in r²SCAN+rVV10, 0.33 (29%) in optB88-vdW and 0.29 (25%) in RPBE. In rev-vdW-DF2, all of them were too strong. RPBE's error is mostly that of NH₃ and two alkanes, which it binds too weakly or not at all. In rev-vdW-DF2, 7 differences between them of over 0.2 eV (0.61 on average) were 25% off, and 100% had the right sign. So rev-vdW-DF2 missed our pass mark (0.2 eV and 25%, with differences under 50% off and 85% right in sign). Trends between faces are barely tested. No measured case had a halogen, a precursor or a large ligand, or was on Mo or a compound.", "No measured case had B, Si, P, a bare cluster or a C–C scission, and the error in an energy of formation grows with each atom.", "A random 75 early fragments were searched again, about three times as hard and from another seed. In rev-vdW-DF2 that found a state over 0.1 eV lower (3% of a mean formation energy) in 6 of them, by at most 0.8 eV. The larger ones among them had had about 50 to 65 starts on PET-MAD, where later ones have 112."], "formation_energy_eV": {"reaction": "2 BH3(g) → B2* + 3 H2(g)", "rev-vdW-DF2": -1.26, "r²SCAN+rVV10": -1.38, "optB88-vdW": -0.96, "RPBE": -0.9, "range": "0.48 eV, 43% of their mean size (0.42 eV without RPBE)", "signs": "agree"}, "formation_energy_per_atom_eV": {"rev-vdW-DF2": -0.63, "r²SCAN+rVV10": -0.69, "optB88-vdW": -0.48, "RPBE": -0.45}, "in_rev-vdW-DF2": {"bonded": "B to 2 Ni and 3 Si; B to 1 Ni and 3 Si", "bonds_to_the_slab_Å": {"B1–Si(s)": [2.06, 2.13, 2.23], "B1–Ni(s)": [2.31, 2.45], "B2–Si(s)": [1.97, 2.1, 2.25], "B2–Ni(s)": [2.15]}, "own_bonds_Å": {"B1–B2": 1.63}, "bader_charge_e": -1.85, "bader_charges_e": {"B1": -0.82, "B2": -1.03}, "work_function_eV": {"clean": 4.92, "with_it": 4.97}, "d_band_centre_of_the_bonded_atoms_when_clean_eV": -2.1, "largest_move_of_a_slab_atom_Å": 0.4, "wavenumbers_cm-1": "246 287 396 406 525 1006", "poses_and_their_eV_above_it_on_the_structures_mesh": [["B to 2 Ni and 3 Si; B to 1 Ni and 3 Si", 0.0], ["B to 2 Ni and 3 Si (×2)", 0.19], ["B to 2 Ni and 3 Si; B to 1 Ni and 2 Si", 0.26]], "structure_Å": "B1 0.00 0.00 0.26; B2 1.04 1.23 0.51; Ni(s) 1.45 0.78 -1.56; Si(s) -0.62 1.82 -0.63; Si(s) -0.86 -1.82 -0.19; Ni(s) -2.25 0.10 -0.23; Si(s) 2.11 -0.71 0.11; Si(s) 2.45 2.45 -0.11"}, "run_times": ["a search for a fragment's poses with the learned potential PET-MAD (92 atoms): 141 s on 16 vCPUs (AMD EPYC).", "relaxations with a learned potential, and not DFT (92 atoms): 9 s on one shared H100.", "rev-vdW-DF2 relaxation of a slab, 5 runs (90 to 92 atoms): 40 to 104 s each on 16 vCPUs (AMD EPYC, Intel Xeon).", "rev-vdW-DF2 single point on a slab, with a search for lower electronic states, 3 runs (90 to 92 atoms): 17 to 256 s each on 16 vCPUs (AMD EPYC).", "r²SCAN+rVV10 single point on a slab, with a search for lower electronic states, 2 runs (90 to 92 atoms): 106 to 126 s each on 16 vCPUs (AMD EPYC).", "optB88-vdW single point on a slab, with a search for lower electronic states, 2 runs (90 to 92 atoms): 37 to 44 s each on 16 vCPUs (AMD EPYC).", "RPBE single point on a slab, with a search for lower electronic states, 2 runs (90 to 92 atoms): 27 to 58 s each on 16 vCPUs (AMD EPYC, Intel Xeon).", "rev-vdW-DF2 force constants of an adsorbate by finite differences in the DFT code (92 atoms): 198 s on 16 vCPUs (AMD EPYC)."]}